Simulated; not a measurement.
{"formula": "Ba2CoB6O12", "space_group": "R-3", "property": "surface energy and band edges", "of": {"face": "(0 1 -1 5)", "termination": "O, with O at 0.11 Å and O at 0.38 Å beneath it as cut"}, "method": {"name": "r²SCAN+U (U = 2.3 eV on Co) on a slab, with HSE06 for the band edges that are marked so", "program": "dft", "known_error": "Magnets with a gap are untested, and on ten faces of other crystals ionisation energies were on average 0.8 eV too low in r²SCAN and 0.4 eV off in HSE06, and up to 1.7 and 1.1 too low. No slab in those tests had a U."}, "notes": ["The slab was started in the crystal's magnetic order, and no other was tried at the face.", "The band edges are the crystal's own, and leave out the face's states in the gap.", "The moments are sizes, for each element's outermost atoms, however deep those lie. Each is within a sphere whose radius is about 0.4 of its atom's shortest bond, so a change in that bond at the face changes the value by that alone.", "The cut breaks 9.7 Ba–O (2.74 to 2.89 Å) and 2.4 Co–O (2.15 Å) bonds per nm², for the two new faces together.", "In the slab's middle, the orbitals that have a U started from the crystal's own filling. Near its faces they went on from a thinner slab's, which had started from that too. The free atoms were slightly shaken. The outer ions' other fillings weren't searched, and one may lie lower.", "The slab is bare and stoichiometric. A learned potential (PET-OMat) chose its cut and starting positions, from which r²SCAN+U relaxed it, with its middle held. A reconstruction may have been missed.", "The remaining notes are on the crystal's structure and ground state.", "In our tests on oxides, the gap in r²SCAN with a U missed measured ones by 0.5 eV on average, and was about as often too wide as too narrow.", "r²SCAN+U can choose the wrong magnetic order, or give one to a crystal that really has none."], "caution": "Some of these results are doubtful; see the notes after them.", "structure": {"cell": {"a": 7.083, "c": 16.632}, "sites": [["Ba", "6c", 0, 0, 0.2105], ["Co", "3a", 0, 0, 0], ["B", "18f", 0.0551, 0.2238, 0.5888], ["O", "18f", 0.0031, 0.7644, 0.0802], ["O", "18f", 0.0522, 0.2149, 0.4107]], "relaxed_in": "r²SCAN+U (U = 2.3 eV on Co)", "starting_structure": "a measured one from the Crystallography Open Database", "slab": {"atoms": 126, "thickness_A": 17.6, "surface_cell": {"a": 7.09, "b": 12.13, "gamma": 107.0}}}, "values": {"surface_energy_J_per_m2": 0.43, "ionisation_energy_eV": 5.71, "electron_affinity_eV": 1.83, "ionisation_energy_hse06_eV": 6.21, "electron_affinity_hse06_eV": 1.22, "gap_at_face_eV": 3.36, "filled_surface_states_above_valence_top_eV": 0.41, "empty_surface_states_below_conduction_bottom_eV": 0.12, "tensile_surface_stress_averaged_over_directions_N_per_m": 0.6, "outer_atoms_move_out_from_slab_middle_A": {"O": -0.28}, "moment_within_spheres_of_topmost_atoms_μB": {"Co": 2.55}, "their_moment_within_spheres_in_the_crystal_μB": {"Co": 2.67}}, "ground_state": {"method": "r²SCAN+U", "program": "dft", "energy_above_hull_meV_per_atom": 6, "magnetic_order": "ferromagnetic", "kind_of_order_is_decided_in_this_method": false}, "notes_on_the_results": {"notes": ["In HSE06 the crystal and the slab may have their open shells in different states, so its band edges are less sure.", "The remaining notes are on the crystal's structure and ground state.", "The magnetic order is undecided, since the lowest states are too close to rank with confidence."]}, "run_times": {"this_property": ["The learned potential PET-OMat, first guess at the structure, which DFT may not use (21 atoms): 16 s on 4 vCPUs (AMD EPYC).", "The learned potential PET-OMat, screening and relaxations of candidate slabs, 4 runs: from 89 s (at most 96 atoms, 1 face) to 7.2 min (at most 200 atoms, 5 faces) on 16 vCPUs, summing to 19 min.", "r²SCAN+U relaxation in a fixed cell, 9 runs (spin-polarised): from 23 s (21 atoms, 45 k-points, 5 steps) to 8.2 min (84 atoms, 6 k-points, cell with vacuum, 9 steps) on 16 vCPUs (AMD EPYC), summing to 36 min.", "r²SCAN+U single point, 11 runs (spin-polarised): from 11 s (21 atoms, 45 k-points) to 2.4 min (126 atoms, 6 k-points, cell with vacuum) on 16 vCPUs (AMD EPYC), summing to 11 min.", "r²SCAN+U single point with band energies, 3 runs (spin-polarised, cell with vacuum): from 4.7 min (105 atoms, 9 k-points, bands at 20 k-points) to 6.9 min (126 atoms, 6 k-points, bands at 17 k-points) on 16 vCPUs (AMD EPYC), summing to 17 min.", "r²SCAN+U single point with band energies (21 atoms, 3×3×3 k-mesh, bands at 1 k-point, spin-polarised): 10 s on 4 vCPUs (AMD EPYC).", "HSE06 single point with band energies (21 atoms, 3×3×3 k-mesh, bands at 2 k-points, spin-polarised): 60 s on 16 vCPUs (AMD EPYC).", "HSE06 single point, 2 runs (spin-polarised, cell with vacuum): 62 min (84 atoms, 2 k-points) and 1.7 h (63 atoms, 4 k-points) on 16 vCPUs (AMD EPYC).", "Together these used 66 vCPU-hours.", "These runs were for 3 cuts of its faces together."]}}